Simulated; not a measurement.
{"formula": "ScVO4", "space_group": "I4_1/a", "property": "barrier to an ion's migration", "of": {"ion": "Sc", "charge": 3, "mechanism": "vacancy", "path": "the easiest"}, "method": {"name": "r²SCAN in a supercell, on paths from nudged elastic bands in the learned potential PET-MAD", "program": "The DFT code, with UPET 0.3.1 and ASE 3.30 for the paths", "known_error": ""}, "notes": ["The barrier is the least energy, above the lowest form of one isolated vacancy, at which the hops that were found join into an endless path. The energy to make the vacancy, its binding to other defects, and zero-point motion are left out.", "The supercell has 96 atoms and repeats every 9.7 Å, with the crystal's lattice held. The vacancy is made by removing Sc³⁺, against a uniform background charge, so no polaron goes with it. A real vacancy may take a lower charge than that.", "The potential's own figures and the size corrections come from structures that the learned potential PET-MAD relaxed and DFT didn't. The potential was trained on r²SCAN, and has no notion of charge.", "Each energy has its own size correction, for the strain between the defect and its periodic copies, which the potential finds in a cell of 192 atoms. By a sum over point charges, the charge's interaction with its copies makes the barrier too high by about 6.0 eV divided by the static permittivity, which wasn't calculated.", "The limiting hop is that of DFT's path, and needn't be the one that sets the potential's own barrier.", "The search follows a limited number of forms and hops, and can miss a lower path.", "Fixed settings of the search for hops, unless a run says otherwise: BFGS relaxes the defect's forms to 0.015 eV/Å or for 150 steps, whichever comes first. Each hop is first relaxed halfway along, in up to 5 of the roomiest ways past the atoms in between. Only hops that may bear on a barrier, and a few more, get a band, by one of those ways. Another way gets one only if its middle lies below that band's top, so a lower way can be missed. A band starts with 5 to 9 images between its ends, and has springs of 1 eV/Å² and the improved tangent. FIRE moves it to 0.3 eV/Å or for 25 steps, and then, with its top image climbing and looser limits for the others, to 0.04 eV/Å or for 80 steps. A band that passes a resting place is split there. A top image that hasn't settled is then moved on its own, by BFGS. A hop is given up if its ends relax to other places, if over 0.12 eV/Å is left on its top image, or if an atom jumps over 2.2 Å between images. In a larger cell BFGS relaxes each form and saddle to 0.01 eV/Å or for 110 steps, with a saddle kept from moving along its unstable mode, or along its band if none is found. It counts as lost there if its fastest atom's distance to one of its 4 nearest neighbours changes by over 0.3 Å. Any band still running 120 minutes into the search is stopped, and so is any relaxation at 180 minutes.", "Fixed settings of the denser bands in PET-MAD: up to 12 hops that still have no saddle, and may decide the easiest path or the barrier that was asked for, get such bands from two starts, and keep the lower. Those have 7 to 35 images between their ends, whatever number the run has set, and springs of 5 eV/Å². FIRE moves them whole for up to 250 steps, and only then do their top images climb, by BFGS. They are given up 220 minutes into the search, and in this potential the search's other two limits on time are 180 minutes longer than usual.", "Fixed settings of DFT's correction of a hop: it takes up to 10 quasi-Newton steps, which start from the potential's force constants and move no atom over 0.2 Å. They end once the next is predicted to change the energy by under 0.02 eV, or 0.06 after the last that is allowed, and that change is added. A saddle whose first forces reach 0.15 eV/Å (rms) is also tested by a step off it, if any step is left.", "The remaining notes are on the crystal's structure and ground state.", "In our tests on thirteen oxides of pentavalent V, the gap in r²SCAN was from 13% narrower than the measured one to 30% wider, and more often wider."], "values": {"barrier_eV": 2.64, "path_crosses_the_crystal": "in the ab plane", "hops_calculated_in_DFT": [{"between": "two Sc sites", "length_Å": 4.85, "direction": "along a", "saddle_above_the_lowest_form_eV": 2.64}, {"between": "two Sc sites", "length_Å": 3.6, "direction": "along ⟨201⟩", "saddle_above_the_lowest_form_eV": 2.69}], "neighbours_of_the_moving_ion": {"at_the_limiting_saddle": "6 O at 1.98 to 2.11 Å and 3 V at 2.73 Å", "nearest_other_atom_there": "O at 3.05 Å", "nearest_O_there_had_they_not_moved": "1.86 to 2.15 Å", "nearest_O_when_it_is_on_its_lattice_site": "8 at 2.19 to 2.27 Å"}, "size_correction_in_the_barrier_eV": -0.38, "by_the_learned_potential_alone": {"barrier_eV": 2.57, "energies_along_the_limiting_hop_without_size_correction_eV": [0.01, 0.41, 1.59, 2.7, 2.97, 2.97, 2.96, 2.68, 1.69, 0.45, 0.01], "limiting_hop_bows_by_Å": 0.3}}, "structure": {"origin_choice": 2, "cell": {"a": 4.851, "c": 10.621}, "sites": [["Sc", "4a", 0, 0.25, 0.125], ["V", "4b", 0, 0.25, 0.625], ["O", "16f", 0.1617, 0.0111, 0.2928]], "relaxed_in": "r²SCAN", "starting_structure": "a calculated one from the Open Quantum Materials Database"}, "ground_state": {"method": "r²SCAN", "program": "dft", "energy_above_hull_meV_per_atom": 24, "magnetic_order": "none"}, "notes_on_the_results": {"notes": ["On the potential's vacancy and saddle, r²SCAN found forces of 0.12 eV/Å (rms). Relaxing them in r²SCAN moved atoms by up to 0.05 Å. That took 1 step for the vacancy and 1 step for the saddle.", "Joining hops into one network in all three directions takes 2.69 eV, by a calculation that rests partly on structures which only the potential relaxed.", "In the supercell the potential has 2.68 eV for the saddle that limits its own easiest path, and on the same structures, with no atom moved, a second potential, PET-OMat, has 2.86 eV.", "The remaining notes are on the crystal's structure and ground state.", "The crystal lies 24 meV per atom above another structure of this formula, a measured one (COD 4501809) in space group I4_1/amd."]}, "run_times": {"this_property": ["The learned potential PET-MAD, relaxations and nudged elastic bands for a vacancy's hops, then single points of the smaller cell in PET-OMat (95 atoms, at least 2 paths, minima and saddles relaxed again with 191 atoms): 10 min on 16 vCPUs (AMD EPYC).", "The learned potential PET-MAD, finite-difference Hessian to precondition DFT's steps, 3 runs (95 atoms): 94 s to 2.5 min each on 4 vCPUs, summing to 6.4 min.", "r²SCAN single point, 2 runs (95 atoms, 1 k-point, charged cell): 30 to 35 s each on 4 vCPUs (AMD EPYC).", "r²SCAN single point, 4 runs (95 atoms, 1 k-point, charged cell): 27 to 28 s each on 4 vCPUs (AMD EPYC), summing to 1.8 min.", "Together these used 3.3 vCPU-hours."]}}